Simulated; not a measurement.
{"formula": "ZnIn2Te4", "space_group": "I-42m", "property": "band gap", "method": {"name": "HSE06, without phonons or spin–orbit coupling, but for the values that name the coupling", "program": "dft", "known_error": "In our tests on 150 semiconductors to which it gave 1 to 4 eV, HSE06 missed the measured gap by 0.3 eV on average, and was up to about 1 eV too narrow in ionic ones."}, "notes": ["The change that spin–orbit coupling makes to the gap is from HSE06 made self-consistent with it.", "In our tests on 16 gaps under 4 eV, HSE06 with the coupling was 0.2 eV narrower than measured on average, and it can be 1 eV narrower in an ionic crystal."], "structure": {"cell": {"a": 6.195, "c": 12.246}, "sites": [["Zn", "2a", 0, 0, 0], ["In", "4d", 0, 0.5, 0.25], ["Te", "8i", 0.2363, 0.2363, 0.3927]], "relaxed_in": "r²SCAN+rVV10", "starting_structure": "a calculated one from the Alexandria database"}, "values": {"band_gap_eV": 1.45, "gap_type": "direct", "valence_top_at": "Γ", "conduction_bottom_at": "Γ", "least_direct_gap_eV": 1.45, "band_gap_with_spin_orbit_eV": 1.14, "least_direct_gap_with_spin_orbit_eV": 1.14}, "measured": ["Measured on ZnIn2Te4 (β, chalcopyrite type): band gap 1.4 eV.", "Measured on ZnIn2Te4 (phase not stated): band gap 1.35 eV (300 K, indirect, unpolarized reflection).", "Measured on ZnIn2Te4 (I-4): band gap 1.4 eV (indirect, photoconductivity).", "Measured on ZnIn2Te4 (phase not stated): smallest direct gap 1.9 eV (85 K, unpolarized reflection).", "Measured on ZnIn2Te4 (phase not stated): smallest direct gap 1.9 eV (85 K, unpolarized, reflection).", "Measured on ZnIn2Te4 (phase not stated): smallest direct gap 1.87 eV (300 K, unpolarized reflection)."], "ground_state": {"method": "r²SCAN+rVV10", "program": "dft", "energy_above_hull_meV_per_atom": 0, "band_gap_eV": 1.1, "band_gap_with_spin_orbit_eV": 0.84, "magnetic_order": "none"}, "run_times": {"this_property": ["HSE06 single point with band energies (7 atoms, 75 k-points, bands at 3 k-points): 33 s on 16 vCPUs (AMD EPYC).", "HSE06 single point (7 atoms, 16 k-points): 8 s on 16 vCPUs (AMD EPYC).", "HSE06+SOC single point (7 atoms, 16 k-points): 42 s on 16 vCPUs (AMD EPYC).", "Together these used 22 vCPU-minutes."]}}